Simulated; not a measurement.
{"formula": "Ta2AlC", "space_group": "P6_3/mmc", "property": "the elastic constants, and the bulk, shear and Young's moduli", "method": {"name": "small strains, starting from the crystal as relaxed in PBE", "program": "our DFT code", "run_in": "PBE", "as_run": ["Our DFT code strained the relaxed crystal, in PBE."], "in_general": "The cell is strained slightly along each independent direction, its atoms are relaxed, and the elastic constants are read from the stresses, in the ground state's own method and magnetic order. The moduli are Hill's means for a dense polycrystal at 0 K. They say how a perfect crystal gives at first, and nothing of when it yields or breaks. Our DFT code, VASP or ABINIT gives the forces and stresses, and our own scripts fit the constants to them. Outside our DFT code they also relax the atoms, and they correct VASP's stress for its cutoff."}, "notes": ["Our DFT code strained the relaxed crystal, in PBE."], "values": {"bulk_modulus_in_GPa": 195, "shear_modulus_in_GPa": 124, "Young's_modulus_in_GPa": 306}, "structure": {"cell": {"a": 3.093, "c": 13.96}, "sites": [["Ta", "4f", "1/3", "2/3", 0.59], ["Al", "2c", "1/3", "2/3", 0.25], ["C", "2a", 0, 0, 0]], "relaxed_in": "PBE", "starting_structure": "a calculated one from the Materials Project"}, "notes_on_the_results": {"notes": ["Elastic constants in GPa (atoms relaxed under strains of about 2%, x along a and y in the plane of a and b): C₁₁ = 341, C₁₂ = 116, C₁₃ = 128, C₃₃ = 326, C₄₄ = 151.", "A polycrystal, by Hill's mean: bulk modulus 195 GPa, shear modulus 124 GPa, Young's modulus 306 GPa, Poisson's ratio 0.24."]}, "run_times": {"this_calculation": ["Our DFT code, PBE relaxation in a fixed cell for the elastic constants, 4 runs (8 atoms, 2,420 k-points): from 7 s (3 steps) to 42 s (4 steps) on 16 vCPUs, summing to 1.8 min."]}}